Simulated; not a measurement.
{"formula": "Rb2SrNpS4", "space_group": "P2/m", "property": "effective masses", "method": {"name": "r²SCAN+rVV10 without spin–orbit coupling or phonons, as the bare bands' conductivity masses, averaged over each edge's carriers at 300 K", "program": "The DFT code and BoltzTraP2 26.3.1", "known_error": "We have no test on magnets or on bands as narrow as its electrons', whose masses depend strongly on the functional, and whose real carriers often hop as small polarons."}, "notes": ["A carrier's mass is the harmonic mean over directions.", "The distance to the next band is the least at one k-point, among the states within 0.1 eV of the edge.", "A density-of-states mass is that of one band with both spins which would hold as many carriers.", "The moments are held in their order, which a real crystal may have lost at 300 K. Another order, even of nearly the same energy, can halve or double a heavy mass.", "Values are capped at 50 mₑ. A heavier mass is only rough, and the interpolation's noise can make it far too light.", "In reality an actinide's 5f bands are much changed by spin–orbit coupling and by correlation, which are left out, so the figures for any edge that is made of them are only a rough guide.", "Coordinates of k are in the reciprocal axes of the conventional cell.", "The remaining notes are on the crystal's structure and ground state.", "A partly filled 5f shell has several states in r²SCAN, and a calculation can end in one that is up to 0.1 eV per atom above the lowest, with another gap and another ranking of the magnetic orders.", "The ground state's moments on neptunium are the spins alone, without the orbital moments that spin–orbit coupling brings. The real moments on neptunium, and their order, may be quite different, or they may vanish.", "r²SCAN puts the filled 5f levels of neptunium too high and the empty ones too low, so the real gap may be much wider than r²SCAN's.", "r²SCAN+rVV10 can choose the wrong magnetic order, or give one to a crystal that really has none."], "caution": "Some of these results are doubtful; see the notes after them.", "values": {"electron_mass_mₑ": 9.6, "electron_masses_by_direction_mₑ": {"along b": 5.1, "at 3° from a": 10, "at 3° from the normal to the ab plane": "over 50"}, "electron_density_of_states_mass_mₑ": 8.2, "effective_density_of_conduction_states_at_300_K_per_cm3": 5.9e+20, "conduction_bottom_at": "zone-boundary point k = (0, 0.5, 0)", "distance_to_the_next_conduction_band_of_its_spin_eV": 0.0, "distance_to_the_conduction_bottom_of_the_other_spin_eV": 0.96, "hole_mass_mₑ": 2.4, "hole_masses_by_direction_mₑ": {"along a": 1.0, "along b": 4.6, "normal to the ab plane": 12}, "hole_density_of_states_mass_mₑ": 2.7, "effective_density_of_valence_states_at_300_K_per_cm3": 1.1e+20, "valence_top_at": "Γ", "distance_to_the_next_valence_band_of_its_spin_eV": 0.14, "distance_to_the_valence_top_of_the_other_spin_eV": 0.59}, "structure": {"cell": {"a": 7.357, "b": 4.189, "c": 7.921, "beta": 107.44}, "sites": [["Rb", "1a", 0, 0, 0], ["Rb", "1e", 0.5, 0.5, 0], ["Sr", "1f", 0, 0.5, 0.5], ["Np", "1g", 0.5, 0, 0.5], ["S", "2m", 0.2615, 0, 0.6975], ["S", "2n", 0.2877, 0.5, 0.3062]], "relaxed_in": "r²SCAN+rVV10", "starting_structure": "a calculated one from the Alexandria database"}, "ground_state": {"method": "r²SCAN+rVV10", "program": "dft", "energy_above_hull_meV_per_atom": 14, "magnetic_order": "ferromagnetic", "kind_of_order_is_decided_in_this_method": false}, "notes_on_the_results": {"notes": ["Electrons, whose edge lies at the zone-boundary point k = (0, 0.5, 0): 5.11 mₑ along b, 10.1 at 3° from a and 59 at 3° from the normal to the ab plane, with a harmonic mean of 9.62. Their density-of-states mass, that of one band with both spins which would hold as many carriers as all their valleys do, is 8.20 mₑ. At the edge's own wavevector, the next band of its spin lies 0.10 eV higher. Among the states within 0.1 eV of the edge, that vertical distance falls to zero. The other spin's edge lies about 0.96 eV higher.", "HSE06 puts the conduction bottom at zone-boundary point k = (0, 0.5, 0.5), so the electrons' masses may differ from these.", "The gap of these bands, 0.94 eV, is well under HSE06's, 2.30, so their edges may be other states than the real ones, or have other shapes.", "The remaining notes are on the crystal's structure and ground state.", "The magnetic order is undecided, since the lowest states are too close to rank with confidence."]}, "run_times": {"this_property": ["r²SCAN+rVV10 single point with band energies, 6 runs (8 atoms, 160 k-points, spin-polarised): from 49 s (bands at 1 k-point) to 1.7 min (bands at 72 k-points) on 16 vCPUs, summing to 8.2 min.", "BoltzTraP2, band interpolation and Boltzmann transport (8 atoms, 6 bands, 580 irreducible k-points): 8 s on 4 vCPUs (AMD EPYC).", "Together these used 2.2 vCPU-hours."]}}